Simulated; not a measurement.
{"formula": "Mg2NiCu3", "space_group": "R-3m", "property": "relaxed structure and formation energy", "method": {"name": "r²SCAN", "program": "dft", "known_error": "On alloys and other crystals with few anions or none in our tests, it missed measured formation enthalpies by 0.05 eV per atom and volumes by 1.5% on average. Its competing phases and elements may have used any of our builds. Put on one zero, their energies agreed within 0.13 meV per atom in nine of ten, but about one magnetic run in fifty ended in another state."}, "notes": ["A learned potential took the relaxation's first steps, and DFT finished it. No distortion of lower symmetry was looked for, except any that an order of spins or orbitals brings, so the crystal may be unstable against one.", "The hull is built from a list of measured and predicted phases of these elements, in the same method. Most of those were relaxed by a learned potential and then loosely by DFT, which in a few left the potential's cell as it was.", "In our tests the cohesive energies of 22 transition metals missed by 0.4 eV per atom on average, and a compound carries its elements' errors in proportion.", "The states at the Fermi level are averaged over about 0.1 eV.", "The formation energy is relative to hcp Mg, ferromagnetic fcc Ni and fcc Cu.", "Our list of phases has no other structure of this formula, so none was compared."], "values": {"formation_energy_eV_per_atom": -0.138, "energy_above_hull_meV_per_atom": 0, "cohesive_energy_eV_per_atom": 3.43, "band_gap_eV": 0.0, "states_at_fermi_level_per_eV_per_atom": 0.33, "unenhanced_sommerfeld_coefficient_mJ_per_K2_per_mol_of_atoms": 0.77, "density_g_per_cm3": 6.02, "volume_Å3_per_atom": 13.71, "magnetic_order": "none", "dimensions_of_bonding": 3, "is_polar": false, "nearest_neighbours_Å": {"Cu–Cu": 2.43, "Ni–Cu": 2.46, "Mg–Ni": 2.84}, "neighbours": {"Mg": "3 Ni at 2.84 Å, 9 Cu (3 at 2.86 and 6 at 2.87 Å) and 4 Mg (3 at 2.96 and 1 at 3.08 Å)", "Ni": "6 Cu at 2.46 Å and 6 Mg at 2.84 Å [icosahedron]", "Cu": "4 Cu at 2.43 Å, 2 Ni at 2.46 Å and 6 Mg (2 at 2.86 and 4 at 2.87 Å) [icosahedron]"}, "lowest_mixture_of_other_formulas": [{"formula": "MgCu2", "space_group": "Fd-3m", "share_of_atoms": 0.75, "formation_energy_eV_per_atom": -0.126, "structure_is_from": "the Materials Project"}, {"formula": "MgNi2", "space_group": "P6_3/mmc", "share_of_atoms": 0.25, "formation_energy_eV_per_atom": -0.167, "structure_is_from": "the Materials Project"}], "energy_above_that_mixture_meV_per_atom": -1}, "structure": {"cell": {"a": 4.852, "c": 12.1}, "sites": [["Mg", "6c", 0, 0, 0.3728], ["Ni", "3a", 0, 0, 0], ["Cu", "9d", 0.5, 0, 0.5]], "relaxed_in": "r²SCAN", "before_relaxation": {"source": "a calculated one from the Alexandria database", "space_group": "R-3m", "cell": {"a": 4.902, "c": 12.26}, "sites": [["Mg", "6c", 0, 0, 0.3727], ["Ni", "3a", 0, 0, 0], ["Cu", "9d", 0.5, 0, 0.5]]}}, "notes_on_the_results": {"notes": ["The relaxed crystal is itself among the listed phases, one from Alexandria.", "No lower state came from starting with parallel or opposed spins."]}, "run_times": {"relaxation_and_ground_state": ["The learned potential PET-OMat, first guess at the structure, which DFT may not use (6 atoms): 12 s on 4 vCPUs (AMD EPYC).", "r²SCAN single point, 8 runs: from 7 s (6 atoms, 8×8×8 k-mesh, light settings) to 20 s (12 atoms, 256 k-points, spin-polarised, light settings) on 4 vCPUs (AMD EPYC), summing to 87 s.", "r²SCAN single point, 2 runs (12 atoms, spin-polarised, light settings): 14 s (216 k-points) and 15 s (256 k-points) on 16 vCPUs (AMD EPYC).", "r²SCAN relaxation (6 atoms, 448 k-points, 4 steps): 12 s on 4 vCPUs (AMD EPYC).", "r²SCAN single point with band energies (6 atoms, 8×8×8 k-mesh, bands at 288 k-points): 16 s on 4 vCPUs (AMD EPYC).", "Together these used 16 vCPU-minutes."]}}